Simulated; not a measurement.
{"formula": "Cs2Y6N2Te7", "space_group": "C2/m", "property": "relaxed structure and formation energy", "method": {"name": "r²SCAN+rVV10", "program": "dft"}, "notes": ["A learned potential took the relaxation's first steps, and DFT finished it. No distortion of lower symmetry was looked for, except any that an order of spins or orbitals brings, so the crystal may be unstable against one.", "The values with spin–orbit coupling rest on a further run, with no atom moved. All the others leave it out.", "The hull is built from a list of measured and predicted phases of these elements, in the same method. Most of those were relaxed by a learned potential and then loosely by DFT, which in a few left the potential's cell as it was.", "In our tests the cohesive energies of 22 transition metals missed by 0.4 eV per atom on average, and a compound carries its elements' errors in proportion.", "A label such as Y1 counts that element's sites, in the structure's order.", "Our list of phases has no other structure of this formula, so none was compared.", "Without spin–orbit coupling, a narrow gap in r²SCAN+rVV10 of a compound of Sb, Te, Hg or Tl can be too wide as well as too narrow.", "With spin–orbit coupling a gap in r²SCAN+rVV10 is usually too narrow, so it needn't be nearer the real one than the gap without."], "structure": {"cell": {"a": 23.864, "b": 4.191, "c": 11.353, "beta": 103.77}, "sites": [["Cs", "4i", 0.0655, 0, 0.6969], ["Y", "4i", 0.1653, 0, 0.3892], ["Y", "4i", 0.2156, 0, 0.1296], ["Y", "4i", 0.4089, 0, 0.8632], ["N", "4i", 0.1377, 0, 0.1941], ["Te", "2a", 0, 0, 0], ["Te", "4i", 0.2396, 0, 0.6615], ["Te", "4i", 0.3359, 0, 0.0595], ["Te", "4i", 0.4241, 0, 0.5946]], "relaxed_in": "r²SCAN+rVV10", "before_relaxation": {"source": "a guess, made by putting other elements into another crystal's structure, and relaxing or resizing it with learned potentials", "space_group": "C2/m", "cell": {"a": 24.108, "b": 4.212, "c": 11.43, "beta": 103.95}, "sites": [["Cs", "4i", 0.0663, 0, 0.6987], ["Y", "4i", 0.1632, 0, 0.3872], ["Y", "4i", 0.2152, 0, 0.1323], ["Y", "4i", 0.408, 0, 0.8642], ["N", "4i", 0.1372, 0, 0.1931], ["Te", "2a", 0, 0, 0], ["Te", "4i", 0.2415, 0, 0.6591], ["Te", "4i", 0.3347, 0, 0.0572], ["Te", "4i", 0.425, 0, 0.5974]]}}, "values": {"formation_energy_eV_per_atom": -1.772, "energy_above_hull_meV_per_atom": 0, "cohesive_energy_eV_per_atom": 4.99, "band_gap_eV": 1.13, "gap_is_direct": false, "least_direct_gap_eV": 1.23, "density_g_per_cm3": 5.18, "volume_Å3_per_atom": 32.44, "magnetic_order": "none", "formation_energy_with_spin_orbit_eV_per_atom": -1.766, "band_gap_with_spin_orbit_eV": 1.0, "least_direct_gap_with_spin_orbit_eV": 1.11, "dimensions_of_bonding": 3, "is_polar": false, "nearest_neighbours_Å": {"Y–N": 2.15, "Y–Te": 3.03, "Cs–Te": 3.81}, "neighbours": {"Cs": "8 Te at 3.81 to 4.27 Å and 2 Cs at 4.19 Å", "Y1 and Y2": "1 N at 2.15 Å and 5 Te at 3.03 to 3.24 Å [YNTe₅ octahedron, uneven bonds, angles 81 to 100°]", "Y3": "2 N at 2.39 Å (123° apart) and 4 Te (1 at 3.14 and 3 at 3.15 Å) [1 more Te at 4.14 Å]", "N": "4 Y (2 at 2.15 and 2 at 2.39 Å)", "Te1": "4 Y at 3.15 Å and 2 Cs at 4.10 Å", "Te2": "5 Y (2 at 3.16, 1 at 3.18 and 2 at 3.24 Å) and 1 Cs at 4.27 Å", "Te3": "4 Y (2 at 3.04, 1 at 3.14 and 1 at 3.16 Å) and 2 Cs at 3.81 Å", "Te4": "3 Y (2 at 3.03 and 1 at 3.15 Å) and 4 Cs (2 at 3.91 and 2 at 3.97 Å)"}, "shortest_distances_of_other_pairs_Å": {"Y–Y": 3.44}, "lowest_mixture_of_other_formulas": [{"formula": "CsY3Te5", "space_group": "Pnma", "share_of_atoms": 0.529, "formation_energy_eV_per_atom": -1.693, "structure_is_by_analogy": true}, {"formula": "YN", "space_group": "Fm-3m", "share_of_atoms": 0.235, "formation_energy_eV_per_atom": -2.035, "structure_is_from": "the Materials Project"}, {"formula": "CsYTe2", "space_group": "P6_3/mmc", "share_of_atoms": 0.235, "formation_energy_eV_per_atom": -1.673, "structure_is_by_analogy": true}], "energy_above_that_mixture_meV_per_atom": -3}, "notes_on_the_results": {"notes": ["Through its 1 N and 5 Te, Y1 shares a face with 1 Y, edges with 6 Y, and corners with 4 Y (Y–Te–Y 116 to 138°). Through its 1 N and 5 Te, Y2 shares a face with 1 Y, edges with 6 Y, and corners with 5 Y (Y–Te–Y 116 to 151°). Through its 2 N and 4 Te, Y3 shares edges with 7 Y, and corners with 3 Y (Y–Te–Y 151 to 180°). That count leaves out Cs.", "The formation energy is relative to bcc Cs, hcp Y (ferromagnetic in r²SCAN+rVV10, unlike the real metal; the moments lower that metal by about 40 meV per Y atom), N₂ molecules and trigonal Te.", "The relaxed crystal is itself among the listed phases, one built by analogy with a form of Cs₂Tb₆N₂Te₇.", "No moments survive from a start with parallel spins.", "The band gap is indirect, from Γ to the zone-boundary point k = (1, 0, 0). At their nearest, the two edges' k-points lie 0.27 Å⁻¹ apart. The least direct gap lies at a point near k = (0.52, 0, −0.04). Here k is in the reciprocal axes of the conventional cell."], "on_the_method": {"known_error": "On compounds with a large volume per atom in our tests, it missed measured formation enthalpies by 0.06 eV per atom and volumes by 1.7% on average. Its competing phases and elements may have used any of our builds. Put on one zero, their energies agreed within 0.13 meV per atom in nine of ten, but about one magnetic run in fifty ended in another state."}}, "run_times": {"relaxation_and_ground_state": ["The learned potential PET-MAD, first guess at the structure, which DFT may not use (17 atoms): 9 s on 4 vCPUs (AMD EPYC).", "r²SCAN+rVV10 single point, 2 runs (17 atoms): 12 s (90 k-points) and 13 s (20 k-points, spin-polarised) on 16 vCPUs.", "r²SCAN+rVV10 single point (17 atoms, 15 k-points): 21 s on 4 vCPUs (Intel Xeon).", "r²SCAN+rVV10 relaxation (17 atoms, 20 k-points, 6 steps): 17 s on 16 vCPUs (Intel Xeon).", "r²SCAN+rVV10 single point with band energies, 4 runs (17 atoms, 20 k-points): from 7 s (bands at 11 k-points) to 32 s (bands at 61 k-points) on 16 vCPUs, summing to 65 s.", "r²SCAN+rVV10+SOC single point with band energies, 2 runs (17 atoms, 15 k-points): 26 s (bands at 13 k-points) and 36 s (with a search for the band edges over many further k-points) on 16 vCPUs (Intel Xeon).", "Together these used 47 vCPU-minutes."]}}